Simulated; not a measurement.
{"formula": "Ba2InSbO6", "space_group": "Fm-3m", "property": "point defect", "of": {"defect": "Cr on In's site"}, "method": {"name": "r²SCAN supercell at one k-point, searched from several starting structures in PBEsol, corrected for its size, and set against HSE06's band edges", "program": "VASP 6.6.1, with our DFT code for the band edges and the permittivity, and pydefect 0.10.1 for the correction", "known_error": "Twenty-nine levels of Ti to Cu, nearly all in tetrahedral semiconductors, were 0.2 eV from measured ones on average, but both in gaps of over 3.5 eV were 0.8 too high; formation energies were 0.5 eV off for Schottky and Frenkel pairs, nearly all in halides, and a like calculation of neutral oxygen vacancies was 0.8 eV off."}, "notes": ["Only the nearest neighbours are listed, so longer bonds may be left out.", "The remaining notes are on the crystal's structure and ground state.", "The gap of an oxide of Zn, Cd, In or tetravalent Sn in r²SCAN is often half the real one."], "caution": "Some of these results are doubtful; see the notes after them.", "structure": {"cell": {"a": 8.291}, "sites": [["Ba", "8c", 0.25, 0.25, 0.25], ["In", "4a", 0, 0, 0], ["Sb", "4b", 0.5, 0.5, 0.5], ["O", "24e", 0.26, 0, 0]], "relaxed_in": "r²SCAN", "starting_structure": "a calculated one from the Materials Cloud three-dimensional crystals database, as copied in the data set Massive Atomic Diversity"}, "values": {"stable_charges": null, "transition_levels": null, "formation_energy_with_fermi_level_at_valence_band_top_eV": null, "formation_energy_with_fermi_level_in_mid_gap_eV": null}, "ground_state": {"method": "r²SCAN", "program": "our DFT code", "energy_above_hull_meV_per_atom": 0, "magnetic_order": "none"}, "notes_on_the_results": {"notes": ["Charges from +3 to −1 were calculated, in a supercell of 60 atoms whose images lie 10.2 Å apart. There, at one mean-value k-point, away from Γ, VASP relaxed 25 defect structures with PBEsol, and then, with r²SCAN, the best at each charge that the defect held. A relaxation stops, often at its first step in the second functional, once it is predicted to gain under 4 meV more in the first or 8 meV in the second, and that gain is counted. One that runs out of steps may have up to 50 meV left. The size correction (after Kumagai and Oba) uses a static permittivity of 18.2.", "The band edges are HSE06's, by our DFT code, 2.6 eV apart. Aligned by the mean electrostatic potential, HSE06's valence-band top lies 0.83 eV below r²SCAN's, and its conduction-band bottom 0.21 eV above r²SCAN's, whose gap is 1.57 eV with the supercell's settings. These values leave out spin–orbit coupling, which hardly changes the ground state's gap. Unless it is said below, a deep level stays put while those edges move, so its depth changes by that edge's shift.", "The defect's levels aren't settled, since at a charge of −1 a run didn't finish or didn't settle.", "The study goes on without counting those runs of the defect, so none of the numbers below is settled. That leaves no calculated state at a charge of −1, though one there may be stable. It may lie far lower, so any formation energy below may be far too high, and any charge beyond those that were calculated is a guess. As the Fermi level rises through the gap, the defect's charge goes from +3 to +2, then +1, then 0. (+3/+2) lies 0.90 eV above the valence-band top and 1.71 eV below the conduction-band bottom. (+2/+1) lies 1.25 eV above the valence-band top and 1.37 eV below the conduction-band bottom. (+1/0) lies 1.40 eV above the valence-band top and 1.22 eV below the conduction-band bottom.", "At a charge of +3, it has 5 O at 1.71 to 1.98 Å, where In had 6 O at 2.16 Å (of which 1 O is now 2.41 Å away). At a charge of +2, with one unpaired electron and 75% of the atoms' spin on one Cr, it has 6 O at 1.74 to 2.25 Å, where In had 6 O at 2.16 Å. At a charge of +1, with two unpaired electrons and 94% of the atoms' spin on one Cr, it has 6 O at 1.99 to 2.03 Å, where In had 6 O at 2.16 Å. At a charge of 0, with three unpaired electrons and 96% of the atoms' spin on one Cr, it has 6 O at 2.07 Å, where In had 6 O at 2.16 Å.", "Formation energy, not settled: 0.04 eV with the Fermi level in mid-gap (−3.42 eV at the valence-band top and 0.13 eV at the conduction-band bottom), under the conditions of growth that favour the defect most, with chemical potentials, counted from the elements at 0 K, of −2.11 eV for Cr and −1.04 eV for In, in equilibrium with solid Ba₂CrSbO₆ (structure by analogy). Where the energy is below zero, the defect would form until it had moved the Fermi level.", "At a charge of +2 the defect can capture an electron from the conduction-band bottom, which frees 1.37 eV. Its luminescence isn't settled, since its levels aren't, so these numbers are only for information. The atoms then move, by 3.3 amu^½ Å in mass-weighted distance, and give 1.04 eV to phonons, so the emission peaks at 0.33 eV. Of that relaxation, 0.32 eV is the correction for the cell's size, mostly for the ions' polarisation beyond it. The motion and its forces are only those within the cell. By the forces that set off that motion, the phonons' mean energy is 68 meV, and so the Huang–Rhys factor is 15. That makes the band 0.62 eV wide at half its height in the cold, and 0.67 eV at 300 K. The two states' parabolas cross 0.03 eV up, which is the classical barrier to capture without light. Any error in HSE06's gap passes into these energies.", "At a charge of +1 at least one starting structure didn't settle, or rearranged the whole cell, and is left out. Where Cr has a partly filled d or f shell, its levels are less sure, since r²SCAN misplaces such a shell."]}, "run_times": {"this_property": ["Our DFT code, HSE06 single point (10 atoms, 4×4×4 k-mesh): 19 s on 16 vCPUs (AMD EPYC).", "Our DFT code, r²SCAN single point with band energies (10 atoms, 5×5×5 k-mesh, bands at 4 k-points): 6 s on 4 vCPUs (AMD EPYC).", "Our DFT code, r²SCAN DFPT Γ-point phonons, permittivity and Born charges with their ground state (10 atoms, 5×5×5 k-mesh, further k-points of its own for the field's response): 25 s on 16 vCPUs (AMD EPYC).", "pydefect, finite-size charge corrections, 26 runs: 2 to 3 s each on 4 vCPUs, summing to 56 s.", "Its runs, timed or not, include those on the perfect crystal, and any on an element, but not those behind its hull of competing phases."]}}